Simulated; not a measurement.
{"formula": "LiSr3IrO6", "space_group": "C2/c", "property": "surface energy and band edges", "of": {"face": "(0 1 0)", "termination": "2 Sr, with 2 O at 0.14 Å beneath it as cut"}, "method": {"name": "r²SCAN on a slab, with HSE06 for the band edges that are marked so", "program": "dft", "known_error": "Magnets with a gap are untested, and on ten faces of other crystals ionisation energies were on average 0.8 eV too low in r²SCAN and 0.4 eV off in HSE06, and up to 1.7 and 1.1 too low."}, "notes": ["The slab was started in the crystal's magnetic order, and no other was tried at the face.", "The band edges are the crystal's own, and leave out the face's states in the gap.", "The moments are sizes, for each element's outermost atoms, however deep those lie. Each is within a sphere whose radius is about 0.4 of its atom's shortest bond, so a change in that bond at the face changes the value by that alone.", "The cut breaks 25.9 Sr–O (2.45 to 2.77 Å) bonds per nm², for the two new faces together.", "The slab's atoms weren't shaken in DFT, so any distortion that orders the orbitals at the face may have been missed. In our tests with a U on six faces whose ions have a choice of orbitals, shaking lowered two surface energies, by 12 and 23%.", "The slab is bare and stoichiometric. A learned potential (PET-OMat) chose its cut and starting positions, from which r²SCAN relaxed it, with its middle held. A reconstruction may have been missed.", "The values leave out spin–orbit coupling.", "The remaining notes are on the crystal's structure and ground state.", "The magnetic orders were compared without spin–orbit coupling, which is strong on Ir, and can change which is lowest.", "r²SCAN can choose the wrong magnetic order, or give one to a crystal that really has none."], "caution": "The crystal's structure or ground state is in some doubt; see the notes after the results.", "values": {"surface_energy_J_per_m2": 1.02, "ionisation_energy_eV": 2.48, "electron_affinity_eV": 2.11, "ionisation_energy_hse06_eV": 3.26, "electron_affinity_hse06_eV": 1.67, "gap_at_face_eV": 0.26, "filled_surface_states_above_valence_top_eV": 0.11, "tensile_surface_stress_averaged_over_directions_N_per_m": 0.6, "outer_atoms_move_out_from_slab_middle_A": {"Sr": -0.21}, "moment_within_spheres_of_topmost_atoms_μB": {"Ir": 0.77}, "their_moment_within_spheres_in_the_crystal_μB": {"Ir": 0.8}}, "structure": {"cell": {"a": 9.163, "b": 9.646, "c": 6.757, "beta": 92.5}, "sites": [["Li", "4e", 0, 0.7391, 0.25], ["Sr", "4e", 0, 0.3924, 0.25], ["Sr", "8f", 0.1842, 0.0713, 0.3934], ["Ir", "4c", 0.25, 0.25, 0], ["O", "8f", 0.0721, 0.1524, 0.0553], ["O", "8f", 0.1297, 0.4138, 0.9137], ["O", "8f", 0.2264, 0.1843, 0.7184]], "relaxed_in": "r²SCAN", "starting_structure": "a calculated one from the Materials Project", "slab": {"atoms": 132, "thickness_A": 28.9, "surface_cell": {"a": 6.76, "b": 9.16, "gamma": 92.5}}}, "ground_state": {"method": "r²SCAN", "program": "dft", "energy_above_hull_meV_per_atom": 0, "magnetic_order": "antiferromagnetic"}, "notes_on_the_results": {"notes": ["The remaining notes are on the crystal's structure and ground state.", "The crystal's relaxation began in space group R-3c with 22 atoms in the primitive cell, and didn't keep that symmetry.", "Against the structure on which the magnetic orders were first compared, the lowest one's relaxation strains the crystal by up to 1.3% and shifts atoms by up to 0.11 Å.", "The ground state's band edges weren't searched for again with spin–orbit coupling, so its gap with that may be too wide.", "Without a U, the gap in r²SCAN of a compound with moments on an open d shell can be several times too narrow.", "By the formula's charges, its Ir has four 5d electrons, and in an octahedron spin–orbit coupling usually leaves such an ion with no moment (J = 0). So the real crystal may well have no moments on Ir, and no order of them. In our tests K₂OsBr₆ and Ba₂YIrO₆ kept their moments even with the coupling, though both are really non-magnetic (Warzanowski et al., doi:10.1103/PhysRevB.108.125120, 2023; and Hammerath et al., arXiv:1707.06027, 2017)."]}, "run_times": {"this_property": ["The learned potential PET-OMat, first guess at the structure, which DFT may not use (44 atoms): 9 s on 4 vCPUs (Intel Xeon).", "The learned potential PET-OMat, screening and relaxations of candidate slabs, 5 runs: from 2.5 min (at most 96 atoms, 1 face) to 16 min (at most 200 atoms, 9 faces) on 16 vCPUs (AMD EPYC), summing to 32 min.", "r²SCAN relaxation in a fixed cell, 8 runs (spin-polarised, cell with vacuum): from 4.3 min (132 atoms, 12 k-points, 4 steps) to 19 min (132 atoms, 18 k-points, 7 steps) on 16 vCPUs (AMD EPYC), summing to 74 min.", "r²SCAN single point, 16 runs (spin-polarised): from 30 s (44 atoms, 90 k-points) to 20 min (132 atoms, 36 k-points, cell with vacuum) on 16 vCPUs (AMD EPYC), summing to 88 min.", "r²SCAN single point, 2 runs (132 atoms, 40 k-points, spin-polarised, cell with vacuum): 8.9 to 20 min each on 32 vCPUs (AMD EPYC).", "r²SCAN single point with band energies, 3 runs (spin-polarised): from 16 s (44 atoms, 16 k-points, bands at 1 k-point) to 9.8 min (132 atoms, 20 k-points, bands at 17 k-points, cell with vacuum) on 16 vCPUs (AMD EPYC), summing to 10 min.", "r²SCAN single point with band energies (132 atoms, 40 k-points, bands at 17 k-points, spin-polarised, cell with vacuum): 20 min on 32 vCPUs (AMD EPYC).", "HSE06 single point with band energies (44 atoms, 16 k-points, bands at 3 k-points, spin-polarised): 63 s on 32 vCPUs (AMD EPYC).", "HSE06 single point (88 atoms, 6 k-points, spin-polarised, cell with vacuum): 15 min on 16 vCPUs (Intel Xeon).", "HSE06 single point, 2 runs (88 atoms, spin-polarised, cell with vacuum): 10 min (6 k-points) and 13 min (9 k-points) on 32 vCPUs (AMD EPYC).", "Together these used 98 vCPU-hours.", "These runs were for 3 cuts of its faces together."]}}